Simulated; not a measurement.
{"formula": "KTlZnBr4", "space_group": "P2_1/m", "property": "refractive index and optical absorption", "method": {"name": "r²SCAN+rVV10 by independent particles, moved to HSE06's gap, without excitons, local fields, phonons or spin–orbit coupling", "program": "dft", "known_error": "In our tests on 54 crystals with direct gaps over 1.2 eV, it missed the refractive index measured below the gap by 3% on average, while Abbe numbers were about a quarter too high, and absorption near the edge was often only half the measured."}, "notes": ["If p, d or f levels of Tl form a band edge, spin–orbit coupling mixes them, which can shrink the spread between polarisations.", "The onsets share the error of HSE06's gap. In our tests on ten halides of Tl or Pb, HSE06 without spin–orbit coupling missed the measured gap by 0.3 eV on average, either way.", "In our tests on five halides of Tl or Pb, HSE06's gap with the coupling was 0.4 to 1.0 eV narrower than the measured one.", "Coordinates of k are in the reciprocal axes of the conventional cell.", "The remaining notes are on the crystal's structure and ground state.", "Without spin–orbit coupling, the gap in r²SCAN+rVV10 of a halide of Tl or Pb is typically about 10% too narrow.", "With spin–orbit coupling a gap in r²SCAN+rVV10 is usually too narrow, so it needn't be nearer the real one than the gap without."], "caution": "Some of these results are doubtful; see the notes after them.", "values": {"refractive_index_at_long_wavelengths": 1.9, "electronic_permittivity": 3.61, "refractive_index_at_589_nm": 1.95, "refractive_index_at_589_nm_by_polarisation": {"along b": 1.93, "perpendicular to the bc plane": 1.94, "along c": 1.99}, "birefringence_at_long_wavelengths": 0.055, "birefringence_at_589_nm": 0.063, "abbe_number": 24, "onset_of_direct_absorption_at_1_per_μm_eV": 4.87, "onset_above_band_gap_eV": 0.11, "onset_of_direct_absorption_at_10_per_μm_eV": 5.05, "direct_absorption_at_589_nm_per_μm": 0, "efficiency_of_an_ideal_solar_cell_0.5_μm_thick_by_direct_absorption_percent": 0.0}, "structure": {"cell": {"a": 7.094, "b": 7.298, "c": 9.129, "beta": 109.13}, "sites": [["K", "2e", 0.2123, 0.25, 0.0462], ["Tl", "2e", 0.2756, 0.25, 0.576], ["Zn", "2e", 0.7893, 0.25, 0.2094], ["Br", "2e", 0.5826, 0.25, 0.3692], ["Br", "2e", 0.6127, 0.25, 0.935], ["Br", "4f", -0.0161, 0.0063, 0.7305]], "relaxed_in": "r²SCAN+rVV10", "starting_structure": "a calculated one from the Alexandria database"}, "ground_state": {"method": "r²SCAN+rVV10", "program": "dft", "energy_above_hull_meV_per_atom": 3, "magnetic_order": "none"}, "notes_on_the_results": {"notes": ["Every transition is moved up by 0.55 eV, which makes the least direct gap 4.87 eV, as in HSE06. The band gap in HSE06 is 4.76 eV, and without phonons nothing is absorbed between the two.", "The transition across r²SCAN+rVV10's least direct gap, at the zone-boundary point k = (0, 0, 0.5), is allowed: its Kane energy 2|p|²/m is 5.09 eV, as a mean over polarisations. That is summed over the 2 transitions within about 0.03 eV of the lowest.", "Some polarisation reaches 1 per μm at 4.87 eV, and at 5.00 eV all of them do, a spread of 0.14 eV. The first polarisation lies at 8° from c and the last perpendicular to the bc plane, 84° apart.", "Up to 12 eV, the mean ε₂, smoothed by 0.1 eV, has peaks of 5.7 at 5.8 eV and 4.6 at 9.2 eV.", "Spin–orbit coupling, which is left out, narrows the least direct gap by 0.32 eV, and may move the onsets by as much."]}, "run_times": {"this_property": ["HSE06 single point with band energies (14 atoms, 18 k-points, bands at 8 k-points): 11 s on 16 vCPUs (AMD EPYC).", "r²SCAN+rVV10 single point with independent-particle optics (14 atoms, 40 k-points, 140 bands, k·p interpolation between the k-points): 2.5 min on 4 vCPUs (Intel Xeon).", "r²SCAN+rVV10 single point with independent-particle optics (14 atoms, 40 k-points, 1 k-point for the optics, 37 empty bands): 59 s on 4 vCPUs (Intel Xeon).", "Together these used 17 vCPU-minutes."]}}